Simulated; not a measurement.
{"property": "core-level binding energies and their shifts (XPS)", "surface": "bare C54-TiSi₂(001)", "species": "thiophene (thiophene), adsorbed whole. Its S is bonded to 1 Ti of the surface; 2 of its C are each bonded to 1 Si of the surface; 2 of its C are each bonded to 1 Ti of the surface.", "structure_from": "r²SCAN+rVV10 in our DFT code relaxed it, after a search with a learned potential. It's the lowest structure found in which the adsorbate stays whole, and its reactions, which may lead lower, weren't searched for. In that functional it lies at -1.78 eV from the clean slab and the free adsorbate.", "series": ["Core levels after adsorption of aromatic rings on bare C54-TiSi₂(001), changing the ring", "Core levels after adsorption of thiophene on bare silicides and aluminides, changing the compound"], "slab": "The slab was cut from the bulk crystal, with 4 atomic layers. The lowest 2 are held at the bulk's places. Here its cell has 32 Ti, 64 Si, 4 C, S and 4 H in all, on 1.57 nm², which makes 0.64 of the added species per nm². This four-layer slab takes a slight (2×1) distortion, which is calculated and not a measured one. The clean face is metastable, as a rearranged form of a slab of 96 atoms lies about 1.1 eV lower in r²SCAN+rVV10.", "definition": "A binding energy is the energy that takes one electron out of that atom's core shell, with the other electrons relaxed and the nuclei held, as in the main line of an X-ray photoelectron spectrum (XPS). It counts from the Fermi level. For a shift from a gas, the clean face's work function is added. A shift is this line less the other, so that a positive one is a higher binding energy. Its initial-state part is the change in the depth of the shell's Kohn–Sham level without a hole, and its final-state part is the rest, which is negative where the hole is better screened. Satellites, multiplets and vibrations are left out.", "method": "Plane-wave PAW DFT in VASP 6.6.1, in r²SCAN, RPBE and PBEsol, all on that one structure, with a cutoff of 450 eV, real-space projectors, Gaussian smearing of 0.15 eV, a Γ-centred 3×3 mesh, and the Coulomb kernel cut off across the vacuum. The PAW files are Ti_sv, Si_GW, C, S_GW and H. Each energy is the difference of two self-consistent total energies, with and without the hole (ΔSCF). The hole is spherical and has no spin, and the rest of the core is frozen. The runs have no spin. The electron goes to the Fermi level. Our own classical correction, for a charge and its mirror image with the calculated dipole, takes out the repulsion of the hole's periodic images. Charges are Bader's, from critic2, and count the hole's own. They're only a rough guide to a shift, since a hole makes its atom's basin swell, and the border between two atoms of one element moves easily. So a species' gain of Bader electrons overstates what the hole draws from the slab, most of all where its atom is bonded to the surface. A bond here is a distance within about 0.4 Å of the sum of two covalent radii.", "scale": "The calculation gives only differences, so each functional is made to match one measured line of each element, which no shift depends on: S 2p3/2 at 170.2 eV in H2S gas (as given by Jolly, 1980); C 1s at 290.84 eV in CH4 gas (as given by Wang and Chong, 2025); Ti 2p3/2 at 453.8 eV from the Fermi level in titanium (as given by the X-Ray Data Booklet); Si 2p3/2 at 107.1 eV in SiH4 gas (our estimate from the 107.3 eV that Ozaki et al., 2016 give for Si 2p, which we take for the doublet's centre).", "known_errors": "Our lab check was on faces of metals, clean and with atoms or small molecules. r²SCAN missed 19 measured shifts of the substrate's own top atoms by 0.07 eV on average, or 20% of their mean size (RPBE by 0.06 eV and PBEsol by 0.06 eV), and by 0.1 at most, and had the right sign in 15 of the 15 of 0.2 eV or more. It missed 34 binding energies by 0.20 eV on average, or 0.05% (RPBE by 0.26 eV and PBEsol by 0.27 eV), and by 0.7 at most. In a change of those from one species or surface to another it missed by 0.29 eV, or 23% of the changes' mean size. That met our own marks. It had no case like this one, with such a species on this sort of substrate, so these values' errors may be larger. The scale of Ti is set in a metallic crystal, and carries over to other materials less well. On such scales r²SCAN's binding energies of gases were off from measurements by -0.1 to +0.1 eV for Sn, -1.2 to -0.3 eV for Ti, -1.1 to -0.3 eV for Cr, +0.3 to +0.4 eV for Fe and +0.2 to +0.9 eV for Co (at most 0.3%), and no other element was tested. A distance between such a line and another element's has that error too, and shifts between like compounds should be surer. On the molecules by which we chose the PAW files, r²SCAN's shifts differed on average from those of all-electron PySCF, whose whole core relaxes, by 0.29 eV for S (6%; 6 molecules; 0.05 eV in the final-state part alone), 0.05 eV for C (1%; 10 molecules; 0.03 eV in the final-state part alone), 0.09 eV for Ti (3%; 3 molecules; 0.10 eV in the final-state part alone) and 0.18 eV for Si (7%; 6 molecules; 0.11 eV in the final-state part alone). In tests on Al, Cu or Ru, a line moved by 0.02 eV on average and 0.07 at most with the holes twice as far apart, at the same coverage (6 holes, in PBEsol); by 0.01 eV on average and 0.02 at most with a finer k-mesh (6 holes, in PBEsol); by 0.04 eV on average and 0.14 at most with a cutoff of 600 eV and exact projectors (6 holes, in r²SCAN). At the top of a tall species the holes' distance moved one by 0.11 eV. No thicker slab of a metal was tested. No shift of a surface species from a free molecule was checked against measurements, and such a one also has the error of the face's vacuum level. The lines are for this coverage, and include the field of the species in the other cells. In three PBEsol tests outside metals, a quarter of the coverage moved a line by 0.14 to 0.37 eV, or 14 to 27% of the species' change to the vacuum level. A line also depends on its structure: bonds 0.02 Å shorter moved one molecule's Hf 4f by 0.22 eV.", "substrate": {"about": "Its own lines are of a hole in a supercell of 108 atoms of the bulk crystal, at the slab's calculated lattice. The scales' crystals have lattices of their own, so even a pure metal's line can differ a little from the one that sets its scale.", "binding_energy_eV": {"Ti 2p3/2": {"r²SCAN": 453.35, "RPBE": 453.39, "PBEsol": 453.36}, "Si 2p3/2": {"r²SCAN": 98.97, "RPBE": 99.08, "PBEsol": 99.16}}, "clean_face's_work_function_eV": {"r²SCAN": 3.76, "RPBE": 3.66, "PBEsol": 3.84}, "work_function_with_the_species_in_r²SCAN_eV": 3.6}, "lines": [{"line": "S 2p3/2", "atom": "S1", "which_is": "S in thiophene, bonded to 2 C, and to Ti of the surface", "atoms_like_it_with_itself": 1, "bond_lengths_ang": {"C": [1.84, 1.84], "surface Ti": [2.65]}, "height_over_the_clean_face's_outermost_heavy_atom_ang": 2.4, "binding_energy_eV": {"r²SCAN": 163.31, "RPBE": 163.32, "PBEsol": 163.38}, "shifts": [{"from": "free thiophene's S bonded to 2 C", "eV": {"r²SCAN": -2.77, "RPBE": -2.8, "PBEsol": -2.67}, "initial-state_part_in_r²SCAN_eV": 0.19, "final-state_part_in_r²SCAN_eV": -2.96}], "in_r²SCAN": {"bader_charge_without_and_with_the_hole_e": [-0.13, -0.17], "species'_gain_of_bader_electrons_with_the_hole": 0.73, "correction_for_the_hole's_images_already_included_eV": 0.0}}, {"line": "C 1s", "atom": "C2", "which_is": "C in thiophene, bonded to H, C and S, and to Si of the surface", "atoms_like_it_with_itself": 2, "bond_lengths_ang": {"H": [1.09], "C": [1.49], "S": [1.84], "surface Si": [1.95]}, "height_over_the_clean_face's_outermost_heavy_atom_ang": 2.1, "binding_energy_eV": {"r²SCAN": 284.7, "RPBE": 284.68, "PBEsol": 284.78}, "shifts": [{"from": "free thiophene's C bonded to H, C and S", "eV": {"r²SCAN": -2.26, "RPBE": -2.29, "PBEsol": -2.2}, "initial-state_part_in_r²SCAN_eV": 0.39, "final-state_part_in_r²SCAN_eV": -2.65}], "in_r²SCAN": {"bader_charge_without_and_with_the_hole_e": [-0.61, -1.28], "species'_gain_of_bader_electrons_with_the_hole": 0.69, "correction_for_the_hole's_images_already_included_eV": 0.0}}, {"line": "C 1s", "atom": "C3", "which_is": "C in thiophene, bonded to H and 2 C, and to Ti of the surface", "atoms_like_it_with_itself": 2, "bond_lengths_ang": {"H": [1.08], "C": [1.36, 1.49], "surface Ti": [2.66]}, "height_over_the_clean_face's_outermost_heavy_atom_ang": 2.4, "binding_energy_eV": {"r²SCAN": 284.31, "RPBE": 284.27, "PBEsol": 284.39}, "shifts": [{"from": "free thiophene's C bonded to H and 2 C", "eV": {"r²SCAN": -2.37, "RPBE": -2.42, "PBEsol": -2.29}, "initial-state_part_in_r²SCAN_eV": 0.81, "final-state_part_in_r²SCAN_eV": -3.18}], "in_r²SCAN": {"bader_charge_without_and_with_the_hole_e": [-0.1, -1.28], "species'_gain_of_bader_electrons_with_the_hole": 0.83, "range_of_the_like_atoms'_initial-state_shifts_from_this_one_eV": [0.0, 0.05], "correction_for_the_hole's_images_already_included_eV": 0.0}}, {"line": "Ti 2p3/2", "atom": "Ti4", "which_is": "surface Ti bonded to 8 Si, and to 2 C of the species", "atoms_like_it_with_itself": 1, "bond_lengths_ang": {"Si": "2.57 to 2.95", "species C": [2.66, 2.69]}, "height_over_the_clean_face's_outermost_heavy_atom_ang": 0.0, "binding_energy_eV": {"r²SCAN": 453.8, "RPBE": 453.8, "PBEsol": 453.78}, "shifts": [{"from": "the substrate's own line", "eV": {"r²SCAN": 0.44, "RPBE": 0.41, "PBEsol": 0.42}, "initial-state_part_in_r²SCAN_eV": 0.78, "final-state_part_in_r²SCAN_eV": -0.34}], "in_r²SCAN": {"bader_charge_without_and_with_the_hole_e": [1.25, 0.85], "correction_for_the_hole's_images_already_included_eV": 0.0}}, {"line": "Si 2p3/2", "atom": "Si5", "which_is": "surface Si bonded to 3 Si and 4 Ti, and to C of the species", "atoms_like_it_with_itself": 2, "bond_lengths_ang": {"Si": [2.53, 2.57, 2.57], "Ti": [2.59, 2.68, 2.84, 3.0], "species C": [1.95]}, "height_over_the_clean_face's_outermost_heavy_atom_ang": 0.1, "binding_energy_eV": {"r²SCAN": 99.27, "RPBE": 99.36, "PBEsol": 99.44}, "shifts": [{"from": "the substrate's own line", "eV": {"r²SCAN": 0.3, "RPBE": 0.29, "PBEsol": 0.29}, "initial-state_part_in_r²SCAN_eV": 0.25, "final-state_part_in_r²SCAN_eV": 0.05}], "in_r²SCAN": {"bader_charge_without_and_with_the_hole_e": [0.17, -0.53], "correction_for_the_hole's_images_already_included_eV": 0.0}}, {"line": "Ti 2p3/2", "atom": "Ti6", "which_is": "surface Ti bonded to 8 Si, and to S of the species", "atoms_like_it_with_itself": 1, "bond_lengths_ang": {"Si": "2.58 to 3.00", "species S": [2.65]}, "height_over_the_clean_face's_outermost_heavy_atom_ang": 0.0, "binding_energy_eV": {"r²SCAN": 453.87, "RPBE": 453.87, "PBEsol": 453.83}, "shifts": [{"from": "the substrate's own line", "eV": {"r²SCAN": 0.52, "RPBE": 0.47, "PBEsol": 0.47}, "initial-state_part_in_r²SCAN_eV": 0.85, "final-state_part_in_r²SCAN_eV": -0.33}], "in_r²SCAN": {"bader_charge_without_and_with_the_hole_e": [1.27, 0.87], "correction_for_the_hole's_images_already_included_eV": 0.0}}], "agreement_of_the_functionals": {"shifts_whose_sign_they_agree_on": 6, "shifts_whose_sign_they_disagree_on": 0, "their_mean_span": "0.08 eV, or 5% of the shifts' mean size"}, "clean_face's_top_atoms'_binding_energies_in_r²SCAN_eV": ["Si bonded to 2 Si and 4 Ti, 0.1 Å deep: 99.04", "Ti bonded to 8 Si, 0.1 Å deep: 453.74", "Ti bonded to 10 Si, 2.2 Å deep: 453.35", "Ti bonded to 10 Si, 2.1 Å deep: 453.68", "Si bonded to 2 Si and 5 Ti, 2.2 Å deep: 99.11"], "structure": {"about": "In Å, with z along the outward normal. The atoms with lines are numbered, and the rest of the species and the slab's nearest atoms follow.", "cell_ang": [[12.547, 0.0, 0.0], [-1.763, 12.492, 0.0], [0.0, 0.0, 20.0]], "atoms": ["S1 0.00 0.00 0.00", "C2 1.61 -0.84 -0.31", "C3 2.23 1.45 0.03", "Ti4 3.38 1.20 -2.36", "Si5 0.65 1.96 -2.22", "Ti6 -1.13 -0.45 -2.35", "C 2.66 0.16 0.02", "C 0.79 1.63 -0.31", "H 2.85 2.29 0.32", "H 3.66 -0.14 0.31", "H 1.65 -1.76 0.29", "H 0.28 2.39 0.29", "Si 1.66 -1.19 -2.22", "Si -1.86 2.06 -2.46", "Si 2.90 2.49 -4.52", "Si 0.28 2.98 -4.55", "Si 2.41 3.83 -2.39", "Si -0.61 -1.74 -4.52", "Ti -0.29 4.36 -2.46", "Si -1.57 0.87 -4.55", "Si 3.85 -0.12 -4.55", "Si 4.14 -1.32 -2.46", "Ti 1.14 0.38 -4.33", "Si -2.94 -2.42 -2.39", "Si 5.21 3.17 -2.39", "Si -3.82 0.03 -2.41", "Si 6.09 0.71 -2.41", "Si -0.15 -3.07 -2.39", "Ti -3.35 -1.19 -4.59", "Ti 5.64 1.94 -4.59", "Ti 2.57 -3.60 -2.46"]}, "run_times": ["the ground state of a slab in VASP, in PBEsol and then RPBE and then r²SCAN (105 atoms): 2,118 s on 16 vCPUs (Intel Xeon).", "a core hole of a slab in VASP, in PBEsol and then RPBE and then r²SCAN, 6 runs (105 atoms): 2,590 to 4,278 s each on 16 vCPUs (AMD EPYC, Intel Xeon)."]}